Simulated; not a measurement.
{"formula": "Y4NiIr2", "space_group": "R-3m", "property": "relaxed structure and formation energy", "method": {"name": "r²SCAN", "program": "our DFT code", "known_error": "On alloys and other crystals with few anions or none in our tests, it missed measured formation enthalpies by 0.05 eV per atom and volumes by 1.5% on average. Its competing phases and elements may have used any of our builds. Put on one zero, their energies agreed within 0.13 meV per atom in nine of ten, but about one magnetic run in fifty ended in another state."}, "notes": ["A learned potential took the relaxation's first steps, and DFT finished it. No distortion of lower symmetry was looked for, except any that an order of spins or orbitals brings, so the crystal may be unstable against one.", "The values with spin–orbit coupling rest on a further run, with no atom moved. All the others leave it out. In our tests on six compounds, our DFT code and VASP differed by 0.01 eV per atom on average in the coupling's effect on the formation energy.", "The hull is built from a list of measured and predicted phases of these elements, in the same method. Most of those were relaxed by a learned potential and then loosely by DFT, which in a few left the potential's cell as it was.", "In our tests the cohesive energies of 22 transition metals missed by 0.4 eV per atom on average, and a compound carries its elements' errors in proportion.", "The states at the Fermi level are averaged over about 0.1 eV.", "A label such as Y1 counts that element's sites, in the structure's order.", "The formation energy is relative to hcp Y (ferromagnetic in r²SCAN, unlike the real metal; the moments lower that metal by about 40 meV per Y atom), ferromagnetic fcc Ni and fcc Ir.", "Our list of phases has no other structure of this formula, so none was compared."], "values": {"formation_energy_eV_per_atom": -0.71, "energy_above_hull_meV_per_atom": 12, "cohesive_energy_eV_per_atom": 5.76, "band_gap_eV": 0.0, "states_at_fermi_level_per_eV_per_atom": 0.48, "unenhanced_sommerfeld_coefficient_mJ_per_K2_per_mol_of_atoms": 1.13, "density_g_per_cm3": 8.52, "volume_Å3_per_atom": 22.24, "magnetic_order": "none", "formation_energy_with_spin_orbit_eV_per_atom": -0.698, "band_gap_with_spin_orbit_eV": 0.0, "states_at_fermi_level_with_spin_orbit_per_eV_per_atom": 0.51, "dimensions_of_bonding": 3, "is_polar": false, "nearest_neighbours_Å": {"Y–Ir": 2.92, "Y–Ni": 2.94}, "neighbours": {"Y1": "4 Ir at 2.95 Å, 1 Ni at 2.95 Å and 6 Y (3 at 3.37 and 3 at 3.38 Å)", "Y2": "4 Ir (3 at 2.92 and 1 at 2.94 Å), 3 Ni at 2.94 Å and 6 Y (3 at 3.38 and 3 at 3.42 Å)", "Ni": "8 Y (6 at 2.94 and 2 at 2.95 Å) and 6 Ir at 3.37 Å", "Ir": "8 Y (3 at 2.92, 1 at 2.94 and 4 at 2.95 Å) and 3 Ni at 3.37 Å"}, "lowest_mixture_of_other_formulas": [{"formula": "Y5Ir3", "space_group": "P4/ncc", "share_of_atoms": 0.762, "formation_energy_eV_per_atom": -0.832, "structure_is_from": "the Materials Project"}, {"formula": "Y15Ni32", "space_group": "F-43m", "share_of_atoms": 0.132, "formation_energy_eV_per_atom": -0.371, "structure_is_from": "the Materials Project"}, {"formula": "YNi", "space_group": "Pnma", "share_of_atoms": 0.106, "formation_energy_eV_per_atom": -0.374, "structure_is_from": "the Materials Project"}], "energy_above_that_mixture_meV_per_atom": 12}, "structure": {"cell": {"a": 4.789, "c": 23.509}, "sites": [["Y", "6c", 0, 0, 0.1255], ["Y", "6c", 0, 0, 0.3761], ["Ni", "3a", 0, 0, 0], ["Ir", "6c", 0, 0, 0.2511]], "relaxed_in": "r²SCAN", "before_relaxation": {"source": "a calculated one from the Alexandria database", "space_group": "R-3m", "cell": {"a": 4.823, "c": 23.634}, "sites": [["Y", "6c", 0, 0, 0.1255], ["Y", "6c", 0, 0, 0.3758], ["Ni", "3a", 0, 0, 0], ["Ir", "6c", 0, 0, 0.2509]]}}, "notes_on_the_results": {"notes": ["The relaxed crystal is itself among the listed phases, one from Alexandria.", "No lower state came from starting with parallel spins."]}, "run_times": {"relaxation_and_ground_state": ["The learned potential PET-OMat, first guess at the structure, which DFT may not use (7 atoms): 10 s on 4 vCPUs (AMD EPYC).", "Our DFT code, r²SCAN single point, 5 runs (7 atoms): from 8 s (242 k-points, light settings) to 18 s (784 k-points) on 4 vCPUs (AMD EPYC), summing to 63 s.", "Our DFT code, r²SCAN relaxation (7 atoms, 256 k-points, 5 steps): 15 s on 4 vCPUs (AMD EPYC).", "Our DFT code, r²SCAN single point with band energies (7 atoms, 256 k-points, bands at 154 k-points): 13 s on 4 vCPUs (AMD EPYC).", "Our DFT code, r²SCAN single point with density of states (7 atoms, 108 k-points, 864-point k-mesh for the density of states): 13 s on 4 vCPUs (AMD EPYC).", "Our DFT code, r²SCAN+SOC single point with density of states (7 atoms, 108 k-points, 864-point k-mesh for the density of states): 12 s on 16 vCPUs (AMD EPYC).", "Together these used 11 vCPU-minutes."]}}